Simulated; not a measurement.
{"formula": "Sr3SnS4", "space_group": "I4/mmm", "property": "large polarons", "method": {"name": "r²SCAN+rVV10, by Fröhlich's model and Feynman's solution of it, from the band masses, the Born charges and the vibrations at Γ, with the response to a field in r²SCAN", "program": "dft", "known_error": "In our tests on six simple semiconductors and halides, the electrons' coupling lay within 20% of the value that follows from measurements in five (listed by Devreese, arXiv:cond-mat/0004497) and was half of it in CuCl (whose measured phonon we took from memory), and holes, edges of d or f bands and compounds of Pb, Bi or Po weren't tested."}, "notes": ["The values leave out spin–orbit coupling.", "The remaining notes are on the crystal's structure and ground state.", "The gap in r²SCAN+rVV10 is typically 20 to 30% too narrow, by our tests.", "With spin–orbit coupling a gap in r²SCAN+rVV10 is usually too narrow, so it needn't be nearer the real one than the gap without."], "caution": "Some of these results are doubtful; see the notes after them.", "structure": {"cell": {"a": 5.963, "c": 11.948}, "sites": [["Sr", "2a", 0, 0, 0], ["Sr", "4d", 0, 0.5, 0.25], ["Sn", "2b", 0, 0, 0.5], ["S", "4c", 0, 0.5, 0], ["S", "4e", 0, 0, 0.2518]], "relaxed_in": "r²SCAN+rVV10", "starting_structure": "a calculated one from the Alexandria database"}, "values": {"electron_frohlich_coupling": null, "electron_polaron_binding_meV": null, "electron_polaron_mass_m_e": null, "hole_frohlich_coupling": null, "hole_polaron_binding_meV": null, "hole_polaron_mass_m_e": null, "mean_longitudinal_polar_phonon_meV": null}, "ground_state": {"method": "r²SCAN+rVV10", "program": "dft", "energy_above_hull_meV_per_atom": 32, "magnetic_order": "none"}, "notes_on_the_results": {"notes": ["A vibration at Γ is imaginary, at 133i cm⁻¹, so the crystal would distort. That vibration's kinetic energy is 78% S and 22% Sn. The model can't be solved with that vibration. ε∞, which doesn't depend on the vibrations, is 7.53."]}, "run_times": {"this_property": ["r²SCAN+rVV10 finite-difference Γ-point phonons with their ground state (8 atoms, 147 k-points): 58 s on 16 vCPUs (Intel Xeon).", "r²SCAN DFPT permittivity and Born charges with their ground state (8 atoms, 147 k-points, 588-point k-mesh for the density and further k-points of its own for the field's response): 27 s on 16 vCPUs (AMD EPYC).", "r²SCAN+rVV10 single point with band energies, 2 runs (8 atoms, 75 k-points): 16 s (bands at 42 k-points) and 18 s (bands at 49 k-points) on 4 vCPUs (Intel Xeon).", "Together these used 25 vCPU-minutes."]}}